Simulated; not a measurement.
{"material": "amorphous Mg₀.₉Al₀.₁O₁.₀₅ on monolayer MoS₂", "family": "amorphous insulators on monolayer channels", "design": {"channel": "MoS2", "host": "Mg", "guest": "Al", "share": 0.1, "nitrogen": 0}, "what": "one cell of amorphous Mg₀.₉Al₀.₁O₁.₀₅", "formula": "Al6Mg58O67", "method": "Quenched from the melt with the learned potential PET-MAD, which also gave the vibrations, and relaxed with its cell in r²SCAN (our DFT code). The gap with vibrations is from one snapshot, so its difference from the gap at rest is noisy. A gap is at Γ. It passes over one filled level for every 20 anions, and up to as many empty ones that are spread over fewer than ten atoms. The optical permittivity is from r²SCAN in VASP.", "check_against_measurements": {"summary": "This method failed its check, against 20 barriers for holes by photoemission on MoS₂ and WS₂ of one or more layers. A change of insulator was 1.31 eV off (root mean square), where 0.5 was allowed and predicting no change gives 1.28. The values were 1.0 eV off, and the worst, one each of TiO₂ and ZnO, 2.5 eV. Three changes of channel on silica were 0.95 eV off, against 0.57. Six conduction edges by internal photoemission were from 0.4 eV too low to 1.4 eV too high. These figures are from before hydrogen was tethered to the anions in the melt. The channel's gap, which the barrier for electrons subtracts, is unchecked, as are the density, the permittivity and the bonds.", "properties": {}}, "caveats": ["By our own rule, a cell is partly crystallised if its cations' strongest Bragg peak is over half a perfect crystal's. Glassy ones have 0.15 to 0.4 of it, and some lie between.", "The hybrid's gaps of these glasses can miss those of real films by about 2 eV either way. Silica's is 9.9 eV against a measured 8.9 (Afanas'ev and Stesmans, 2000)."], "quench_ps": 14.4, "partly_crystallised": false, "density_g_cm3": 2.966, "optical_permittivity_zz": 2.882, "gap_ev": {"r2scan": 3.448, "hse06": 4.406, "dielectric_dependent_pbe0": 6.06, "dielectric_dependent_pbe0_with_vibrations": 5.9}, "cations": {"Al": {"anions_around": 4.0, "median_bond_angstrom": 1.767}, "Mg": {"anions_around": 4.655, "median_bond_angstrom": 2.03}}, "largest_force_left_ev_angstrom": 0.023, "structure_from_learned_potential": {"lattice_angstrom": [[11.425, 0.0, 0.0], [0.0, 11.425, 0.0], [0.0, 0.0, 11.425]], "sites_fractional": [["Mg", 0.4216, 0.4545, 0.4932], ["O", 0.9661, 0.584, 0.6247], ["O", 0.946, 0.818, 0.5885], ["Mg", 0.7713, 0.2129, 0.6747], ["Mg", 0.2875, 0.7588, 0.0703], ["Mg", 0.0768, 0.1269, 0.7362], ["O", 0.0057, 0.2528, 0.8471], ["O", 0.8055, 0.6633, 0.416], ["Mg", 0.5163, 0.4064, 0.2515], ["O", 0.0781, 0.2719, 0.075], ["Al", 0.9341, 0.7147, 0.7051], ["Mg", 0.6629, 0.2868, 0.4177], ["O", 0.2939, 0.1221, 0.0156], ["Al", 0.7889, 0.2917, 0.1505], ["Mg", 0.9673, 0.9789, 0.5355], ["O", 0.8648, 0.3535, 0.6726], ["Mg", 0.3622, 0.7405, 0.5691], ["Mg", 0.0535, 0.8697, 0.8962], ["O", 0.8017, 0.9027, 0.9946], ["Mg", 0.6777, 0.527, 0.0978], ["Mg", 0.2424, 0.2487, 0.1344], ["Mg", 0.5258, 0.8129, 0.0793], ["O", 0.3122, 0.1501, 0.4933], ["Mg", 0.5461, 0.1641, 0.2245], ["O", 0.6513, 0.3014, 0.2146], ["O", 0.1276, 0.9955, 0.5876], ["Mg", 0.6545, 0.1359, 0.9241], ["O", 0.3126, 0.3359, 0.8942], ["O", 0.6333, 0.207, 0.5777], ["O", 0.4818, 0.1424, 0.8696], ["O", 0.4178, 0.333, 0.6631], ["O", 0.8129, 0.1851, 0.0357], ["O", 0.193, 0.6976, 0.1994], ["O", 0.0067, 0.0826, 0.3858], ["O", 0.2993, 0.8532, 0.6837], ["Mg", 0.1949, 0.7784, 0.3546], ["O", 0.8298, 0.4398, 0.1331], ["Mg", 0.091, 0.4352, 0.1131], ["Mg", 0.5457, 0.9245, 0.7498], ["Mg", 0.7114, 0.6408, 0.8312], ["Mg", 0.5327, 0.2198, 0.7167], ["O", 0.3905, 0.7951, 0.4006], ["Al", 0.7595, 0.7742, 0.0693], ["Mg", 0.7769, 0.0271, 0.1039], ["O", 0.7525, 0.4315, 0.4294], ["O", 0.0932, 0.2447, 0.6146], ["O", 0.04, 0.5041, 0.2593], ["O", 0.6223, 0.5574, 0.2524], ["O", 0.6529, 0.686, 0.9972], ["Mg", 0.4736, 0.6076, 0.9649], ["O", 0.6695, 0.8211, 0.191], ["Mg", 0.0187, 0.9478, 0.2622], ["Mg", 0.9809, 0.6876, 0.4752], ["O", 0.6849, 0.8891, 0.4517], ["Mg", 0.8217, 0.4918, 0.5835], ["Mg", 0.4831, 0.1492, 0.4852], ["O", 0.9971, 0.7874, 0.3295], ["O", 0.3764, 0.5774, 0.617], ["Mg", 0.8948, 0.4246, 0.3193], ["O", 0.0702, 0.7422, 0.7818], ["O", 0.4094, 0.2668, 0.1881], ["Mg", 0.1356, 0.8273, 0.6342], ["O", 0.3101, 0.654, 0.911], ["O", 0.0549, 0.5096, 0.9623], ["Mg", 0.5102, 0.8965, 0.4893], ["O", 0.725, 0.6164, 0.6602], ["O", 0.9625, 0.0011, 0.8367], ["O", 0.197, 0.9499, 0.3029], ["Mg", 0.4833, 0.6571, 0.3137], ["Mg", 0.546, 0.6121, 0.6506], ["O", 0.7788, 0.4937, 0.9023], ["O", 0.3788, 0.911, 0.1238], ["Mg", 0.6466, 0.9639, 0.2965], ["Mg", 0.8137, 0.8041, 0.3157], ["O", 0.1683, 0.7032, 0.5105], ["Mg", 0.1739, 0.0811, 0.4237], ["O", 0.1753, 0.2459, 0.3003], ["Mg", 0.3986, 0.3675, 0.0403], ["Mg", 0.1257, 0.4022, 0.3742], ["Mg", 0.0293, 0.4041, 0.6462], ["Mg", 0.036, 0.1861, 0.2221], ["Mg", 0.0244, 0.668, 0.2073], ["Mg", 0.696, 0.7432, 0.5454], ["O", 0.5396, 0.7885, 0.6305], ["O", 0.5404, 0.4511, 0.0277], ["O", 0.6028, 0.0612, 0.0893], ["O", 0.4915, 0.0239, 0.6106], ["Mg", 0.3041, 0.0222, 0.6333], ["O", 0.4886, 0.0237, 0.3479], ["O", 0.201, 0.868, 0.9674], ["O", 0.6803, 0.1226, 0.3674], ["Al", 0.8212, 0.9285, 0.8426], ["Mg", 0.3249, 0.817, 0.8475], ["O", 0.4302, 0.6733, 0.1284], ["Mg", 0.898, 0.5447, 0.0122], ["Mg", 0.3652, 0.9302, 0.2894], ["Mg", 0.6913, 0.0483, 0.5331], ["O", 0.4941, 0.3121, 0.4073], ["Mg", 0.3018, 0.5642, 0.1956], ["Mg", 0.9694, 0.2312, 0.5071], ["O", 0.4781, 0.8768, 0.9067], ["Mg", 0.4483, 0.023, 0.0065], ["O", 0.8534, 0.1066, 0.5573], ["O", 0.7029, 0.0113, 0.7889], ["O", 0.685, 0.2706, 0.8192], ["O", 0.3928, 0.5113, 0.3242], ["O", 0.2506, 0.4056, 0.4872], ["O", 0.2525, 0.1326, 0.7569], ["O", 0.532, 0.5466, 0.8096], ["O", 0.8313, 0.7752, 0.8053], ["Mg", 0.8431, 0.1073, 0.3499], ["Al", 0.6895, 0.5633, 0.387], ["Al", 0.3308, 0.1828, 0.8765], ["O", 0.9846, 0.3967, 0.4665], ["Mg", 0.2104, 0.5492, 0.5815], ["O", 0.1734, 0.4723, 0.7378], ["O", 0.8816, 0.6896, 0.1081], ["Mg", 0.1529, 0.6057, 0.8553], ["Mg", 0.3309, 0.2825, 0.3601], ["O", 0.8849, 0.2536, 0.2691], ["O", 0.0449, 0.0408, 0.1173], ["O", 0.2578, 0.428, 0.1126], ["O", 0.5721, 0.6126, 0.4717], ["Mg", 0.2107, 0.989, 0.0886], ["Mg", 0.6222, 0.4188, 0.8772], ["O", 0.8351, 0.9681, 0.2538], ["Mg", 0.3651, 0.4645, 0.762], ["Mg", 0.9864, 0.1508, 0.9852], ["Mg", 0.2616, 0.2724, 0.6107], ["Mg", 0.8554, 0.346, 0.8438], ["Mg", 0.1335, 0.3627, 0.8908]]}, "structure_after_r2scan": {"lattice_angstrom": [[11.754, 0.129, 0.194], [0.129, 11.315, 0.112], [0.194, 0.112, 11.134]], "sites_fractional": [["Mg", 0.4195, 0.4435, 0.4929], ["O", 0.9545, 0.5846, 0.6512], ["O", 0.9597, 0.82, 0.5846], ["Mg", 0.7584, 0.1978, 0.6821], ["Mg", 0.294, 0.7615, 0.0724], ["Mg", 0.0783, 0.1282, 0.7244], ["O", 0.0124, 0.2674, 0.8386], ["O", 0.8071, 0.6532, 0.4202], ["Mg", 0.5232, 0.4108, 0.2393], ["O", 0.0881, 0.2769, 0.07], ["Al", 0.9454, 0.7259, 0.7118], ["Mg", 0.6594, 0.2838, 0.4139], ["O", 0.2919, 0.1171, 0.016], ["Al", 0.7962, 0.3006, 0.1566], ["Mg", 0.9718, 0.9848, 0.5334], ["O", 0.8589, 0.3355, 0.6747], ["Mg", 0.3685, 0.7383, 0.5719], ["Mg", 0.0566, 0.8853, 0.9098], ["O", 0.8022, 0.9138, 0.9891], ["Mg", 0.6813, 0.5329, 0.0927], ["Mg", 0.2455, 0.2469, 0.1309], ["Mg", 0.5312, 0.8068, 0.0769], ["O", 0.3102, 0.1444, 0.4856], ["Mg", 0.5506, 0.1656, 0.2262], ["O", 0.6566, 0.3011, 0.211], ["O", 0.1266, 0.001, 0.5879], ["Mg", 0.6374, 0.1254, 0.9154], ["O", 0.3115, 0.3329, 0.8954], ["O", 0.6288, 0.2033, 0.579], ["O", 0.4747, 0.1391, 0.8635], ["O", 0.4075, 0.3282, 0.6498], ["O", 0.8304, 0.203, 0.0331], ["O", 0.1941, 0.695, 0.1986], ["O", 0.0069, 0.0717, 0.3754], ["O", 0.2944, 0.852, 0.6794], ["Mg", 0.1845, 0.7801, 0.351], ["O", 0.8317, 0.4506, 0.1443], ["Mg", 0.1039, 0.4395, 0.1191], ["Mg", 0.5446, 0.9214, 0.7473], ["Mg", 0.729, 0.6443, 0.8307], ["Mg", 0.5268, 0.2311, 0.7151], ["O", 0.3968, 0.7949, 0.4037], ["Al", 0.7651, 0.7813, 0.0667], ["Mg", 0.7825, 0.0416, 0.0987], ["O", 0.749, 0.4242, 0.4344], ["O", 0.0872, 0.2483, 0.595], ["O", 0.0416, 0.5049, 0.2634], ["O", 0.626, 0.5589, 0.2523], ["O", 0.6645, 0.6923, 0.9929], ["Mg", 0.4609, 0.6001, 0.9633], ["O", 0.6723, 0.8185, 0.192], ["Mg", 0.0126, 0.9451, 0.2553], ["Mg", 0.9825, 0.6763, 0.4785], ["O", 0.6878, 0.8827, 0.4555], ["Mg", 0.8234, 0.4892, 0.5879], ["Mg", 0.4782, 0.1456, 0.4839], ["O", 0.9963, 0.7835, 0.3269], ["O", 0.3739, 0.5725, 0.6146], ["Mg", 0.8934, 0.438, 0.3215], ["O", 0.07, 0.7538, 0.7922], ["O", 0.4105, 0.2567, 0.1816], ["Mg", 0.1367, 0.8297, 0.6316], ["O", 0.3081, 0.6576, 0.9112], ["O", 0.0605, 0.5169, 0.9695], ["Mg", 0.5144, 0.8916, 0.4877], ["O", 0.7093, 0.5983, 0.6681], ["O", 0.9627, 0.0087, 0.828], ["O", 0.1989, 0.9508, 0.2944], ["Mg", 0.4875, 0.6561, 0.3157], ["Mg", 0.5401, 0.6008, 0.657], ["O", 0.778, 0.4886, 0.9109], ["O", 0.3837, 0.9076, 0.1279], ["Mg", 0.6521, 0.9622, 0.293], ["Mg", 0.8163, 0.8025, 0.3218], ["O", 0.1624, 0.6982, 0.5092], ["Mg", 0.1661, 0.0909, 0.4213], ["O", 0.1733, 0.2429, 0.3], ["Mg", 0.4029, 0.3633, 0.0374], ["Mg", 0.1148, 0.3933, 0.3868], ["Mg", 0.0251, 0.4034, 0.6719], ["Mg", 0.0371, 0.1857, 0.2222], ["Mg", 0.0283, 0.6685, 0.1998], ["Mg", 0.689, 0.7321, 0.552], ["O", 0.5361, 0.7816, 0.6382], ["O", 0.5404, 0.4515, 0.0402], ["O", 0.6075, 0.0647, 0.083], ["O", 0.4869, 0.0182, 0.6092], ["Mg", 0.3027, 0.0213, 0.6277], ["O", 0.4952, 0.02, 0.3458], ["O", 0.2041, 0.8728, 0.9708], ["O", 0.6839, 0.119, 0.3621], ["Al", 0.8253, 0.9367, 0.8336], ["Mg", 0.325, 0.8222, 0.8465], ["O", 0.4328, 0.671, 0.1261], ["Mg", 0.9028, 0.5437, 0.0135], ["Mg", 0.3674, 0.9337, 0.2959], ["Mg", 0.689, 0.0443, 0.5312], ["O", 0.4935, 0.3029, 0.3983], ["Mg", 0.3062, 0.5639, 0.2027], ["Mg", 0.9386, 0.258, 0.528], ["O", 0.4765, 0.877, 0.9056], ["Mg", 0.4452, 0.023, 0.012], ["O", 0.8482, 0.1069, 0.5498], ["O", 0.7077, 0.0195, 0.7758], ["O", 0.6756, 0.2688, 0.8256], ["O", 0.4025, 0.5097, 0.325], ["O", 0.2497, 0.4038, 0.4783], ["O", 0.2476, 0.1372, 0.7523], ["O", 0.509, 0.5211, 0.8122], ["O", 0.8277, 0.7833, 0.794], ["Mg", 0.8459, 0.1062, 0.3544], ["Al", 0.6894, 0.5595, 0.3891], ["Al", 0.3266, 0.1793, 0.8728], ["O", 0.974, 0.4232, 0.4792], ["Mg", 0.2147, 0.5455, 0.5764], ["O", 0.1733, 0.4724, 0.7397], ["O", 0.8905, 0.6988, 0.0973], ["Mg", 0.1557, 0.6129, 0.8587], ["Mg", 0.3311, 0.2849, 0.3503], ["O", 0.8893, 0.2591, 0.2763], ["O", 0.0454, 0.0392, 0.1064], ["O", 0.2657, 0.4288, 0.1169], ["O", 0.5741, 0.6146, 0.4741], ["Mg", 0.2132, 0.9864, 0.1003], ["Mg", 0.6231, 0.4209, 0.8831], ["O", 0.8356, 0.9677, 0.2493], ["Mg", 0.358, 0.4562, 0.7602], ["Mg", 0.9963, 0.1605, 0.9821], ["Mg", 0.2547, 0.2693, 0.604], ["Mg", 0.8457, 0.3291, 0.8559], ["Mg", 0.136, 0.365, 0.8981]]}, "run_times": ["r²SCAN and HSE06 on the channel in our DFT code, 2 runs (3 to 12 atoms): 8 to 30 s each on 16 vCPUs (AMD EPYC, Intel Xeon).", "melt, quench and vibrations of the glass with PET-MAD, 6 runs (131 atoms): 1,140 to 2,102 s each on 4 vCPUs (AMD EPYC, Intel Xeon).", "r²SCAN relaxation of the glass in our DFT code, 6 runs (131 atoms): 103 to 447 s each on 16 vCPUs (AMD EPYC, Intel Xeon).", "levels of the glass in our DFT code, once with HSE06 and twice with dielectric-dependent PBE0, 6 runs (131 atoms): 285 to 595 s each on 16 vCPUs (AMD EPYC).", "melt and quench of the film with PET-MAD, 16 runs (166 atoms): 1,147 to 3,192 s each on 4 vCPUs (AMD EPYC, Intel Xeon).", "relaxation of the sheet on the film with PET-MAD and D3, 16 runs (202 atoms): 374 to 704 s each on 4 vCPUs (AMD EPYC, Intel Xeon).", "r²SCAN+rVV10 relaxation of the stack in our DFT code, 16 runs (202 atoms): 73 to 170 s each on 16 vCPUs (AMD EPYC, Intel Xeon)."]}